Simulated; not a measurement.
{"formula": "KAg2YCl6", "space_group": "R3", "property": "spin–orbit splittings at the band edges", "method": {"name": "r²SCAN with spin–orbit coupling", "program": "dft", "known_error": "In our tests on 11 semiconductors with no atom heavier than tellurium, r²SCAN's split-off energies were typically 5% under the measured ones (in Carrier and Wei, arXiv:cond-mat/0403409), while its gaps are usually too narrow, and its spin splittings have had only one test against measurement (Sakano et al., arXiv:1205.3005)."}, "notes": ["The bands, and so the gap, were made self-consistent with spin–orbit coupling, with no atom moved.", "Coordinates of k are in the reciprocal axes of the conventional cell.", "The remaining notes are on the crystal's structure and ground state.", "r²SCAN+rVV10 puts Cu's and Ag's filled d levels too high, so such a compound's gap is typically 1 to 2 eV too narrow, and can close."], "structure": {"cell": {"a": 6.957, "c": 19.044}, "sites": [["K", "3a", 0, 0, 0], ["Ag", "3a", 0, 0, 0.1921], ["Ag", "3a", 0, 0, 0.7091], ["Y", "3a", 0, 0, 0.5165], ["Cl", "9b", 0.0086, 0.3402, 0.1108], ["Cl", "9b", 0.0713, 0.7214, 0.2717]], "relaxed_in": "r²SCAN+rVV10", "starting_structure": "a calculated one from the Alexandria database"}, "values": {"r²SCAN_gap_without_the_coupling_eV": 3.09, "r²SCAN_gap_with_the_coupling_eV": 3.07, "valence_top_at": "near k = (0, 0.47, 0.9)", "conduction_bottom_at": "Γ", "valence_spin_splitting_meV": 3, "valence_spin_splitting_coefficient_α_eV_Å": 0.11, "conduction_spin_splitting_meV": 0, "conduction_spin_splitting_coefficient_α_eV_Å": "under 0.05"}, "ground_state": {"method": "r²SCAN+rVV10", "program": "dft", "energy_above_hull_meV_per_atom": 45, "magnetic_order": "none"}, "notes_on_the_results": {"notes": ["Without the coupling, neither edge is a threefold level that lies clear of the other bands, so no split-off energy is given.", "Spins at the valence edge: the band's two branches lie 2.8 meV apart. The edge lies 0.043 Å⁻¹ from the zone-boundary point k = (0, 0.5, 1), where time reversal makes them meet, and under 1 meV higher than the band there. Near that point they part by 2αk, with a linear coefficient α of 0.11 eV Å roughly along [0 2 −1], 0.06 roughly along [1 0 0], and next to nothing at right angles to both. The edge was found in a direction in which α is under 0.05 eV Å. The spins mix Rashba's pattern with a radial one. Their component along any one axis makes up at most 76% of their squared length, with each direction of k weighted by its splitting squared. The points that are equivalent to it, or nearly, have other axes, and over them all the share is 51%. Rashba's pattern makes up 35% of the spins' squared length, with the same weights.", "Spins at the conduction edge: the band's two branches lie within 1 meV of each other. Near Γ they have no splitting that is linear in k, or one with a coefficient under 0.05 eV Å. The fit gives about 0.012, which is too small to be resolved here."]}, "run_times": {"this_property": ["r²SCAN single point, 2 runs (10 atoms): 7 s (50 k-points) and 15 s (162 k-points) on 4 vCPUs (Intel Xeon).", "r²SCAN single point with band energies, 2 runs (10 atoms, 50 k-points): 14 s (bands at 10 k-points) and 17 s (bands at 41 k-points) on 4 vCPUs (Intel Xeon).", "r²SCAN+SOC single point with band energies (10 atoms, 50 k-points, with a search for the band edges over many further k-points): 25 s on 16 vCPUs (Intel Xeon).", "Together these used 10 vCPU-minutes."]}}